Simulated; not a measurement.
{"formula": "MgH10As4O16", "space_group": "P-1", "property": "Bader charges", "method": {"name": "r²SCAN+rVV10, with Bader's analysis of the density", "program": "our DFT code", "known_error": "In our tests on over 100 crystals, our DFT code's and VASP's mean charges of an element differed by 0.01 e in the median, and by about 0.3 e at most, in perchlorates, where our DFT code's match a calculation with all the electrons."}, "notes": ["Sites are numbered by element in the order of the structure's list, and are given only where an element's atoms differ by 0.05 e or more.", "A Bader charge is not an oxidation state: in a salt it's usually smaller, and in an alloy it also counts how the atoms share the space.", "Our own script averages the atoms' charges, and gives any maximum of the density on a bond between two like atoms of a non-metal or metalloid to those atoms.", "The remaining notes are on the crystal's structure and ground state.", "The gap in r²SCAN+rVV10 is typically 20 to 30% too narrow, by our tests."], "values": {"mean_charges_e": {"Mg": 1.78, "H": 0.66, "As": 2.86, "O": -1.24}, "charges_of_unlike_sites_e": {"O1": -1.18, "O2": -1.28, "O3": -1.27, "O4": -1.23, "O5": -1.2, "O6": -1.28, "O7": -1.2, "O8": -1.24}, "mean_basin_volumes_Å3": {"Mg": 4.7, "H": 1.5, "As": 7.7, "O": 16.6}}, "structure": {"cell": {"a": 5.435, "b": 7.276, "c": 8.24, "alpha": 99.81, "beta": 99.02, "gamma": 92.8}, "sites": [["Mg", "1a", 0, 0, 0], ["H", "2i", 0.0072, 0.3637, 0.2382], ["H", "2i", 0.2122, 0.137, 0.5597], ["H", "2i", 0.3517, 0.3232, 0.9556], ["H", "2i", 0.3851, 0.907, 0.2694], ["H", "2i", 0.4159, 0.4217, 0.3571], ["As", "2i", 0.0413, 0.3226, 0.7439], ["As", "2i", 0.4218, 0.8292, 0.7764], ["O", "2i", 0.0899, 0.2308, 0.546], ["O", "2i", 0.138, 0.8157, 0.8258], ["O", "2i", 0.1156, 0.8322, 0.1779], ["O", "2i", 0.1205, 0.4878, 0.2787], ["O", "2i", 0.3195, 0.405, 0.8688], ["O", "2i", 0.3399, 0.1597, 0.0675], ["O", "2i", 0.4298, 0.6419, 0.6195], ["O", "2i", 0.4455, 0.0239, 0.6841]], "relaxed_in": "r²SCAN+rVV10", "starting_structure": "a calculated one from the Open Quantum Materials Database"}, "ground_state": {"method": "r²SCAN+rVV10", "program": "our DFT code", "energy_above_hull_meV_per_atom": 10, "magnetic_order": "none"}, "run_times": {"this_property": ["Our DFT code, r²SCAN+rVV10 single point with Bader charges (31 atoms, 140 k-points): 15 s on 16 vCPUs (AMD EPYC)."]}}